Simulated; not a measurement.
{"material": "amorphous Ta₅₇Mg₃₃Al₁₀ oxide", "family": "amorphous high-κ oxides", "design": {"base": "Ta", "second": "Al", "second_percent": 10, "third": "Mg", "third_percent": 33, "fourth": null, "fourth_percent": 0, "nitrogen": 0}, "nominal_atomic_percent": {"Al": 3.44, "Mg": 11.36, "O": 65.58, "Ta": 19.62}, "method": "One cell of this glass, which learned potentials quenched from the melt and DFT then relaxed. One cell's values scatter about the glass's. Springs kept the hot anions from pairing. So fast a quench leaves more disorder than a real glass has, and the composition may really crystallise or unmix. VASP then calculated the cells in r²SCAN+rVV10 at one k-point, without spin. A cell counts as relaxed if no force is over 0.15 eV/Å. A learned potential proposes how the ions follow a strain or a field, and directions in which it slides are pinned. That can leave one cell's modulus a fifth too high. The moduli are Voigt's averages, an upper bound. Neighbours are counted within 1.32 times the cation's usual distance to its three nearest anions, and their means are over the cations. The mean bond length averages each kind of bond's median. The formation energy is from the elements' crystals and molecules, whose runs had their own cutoff and k-meshes, with no correction. The electrons' responses are plain r²SCAN's. The spectrum is of independent electrons on a finer mesh, with the empty bands raised by HSE06's shift. Tauc's line is fitted where α is 30,000 to 200,000 per cm, and no gap is given where it ends well below the cells' lowest transitions. The index is at 633 nm, from ε∞ in a finite field, with that spectrum's dispersion.", "check_against_measurements": {"summary": "Against measurements on dense films and bulk glasses of oxides and oxynitrides, this method's mean error, and its root-mean-square error in a change, were: density 1% low and 5% (45 cases); Young's modulus 18% low and 21% (29 cases); index 1% high and 3% (34 cases); dielectric constant κ 3% low and 37% (76 cases); Tauc gap 13% low and 23% (31 cases, and 1 with no value). Over amorphous materials of all sorts, they were 1% high and 2% for 50 bond lengths, and 1% high and 13% for 53 coordination numbers. No formation energy or thermal conductivity was compared.", "properties": {"density": {"bar": "met", "least_change_taken_as_resolved": "12%"}, "Young's modulus": {"bar": "missed, with an error in a change of 21% (23% among films), against a bar of 11% and 64% for predicting no change", "least_change_taken_as_resolved": "26%"}, "refractive index": {"bar": "missed, with an error in a change of 4.1% among films, against a bar of 3.5% and 19% for predicting no change", "least_change_taken_as_resolved": "7%"}, "dielectric constant κ": {"bar": "missed, with an error in a change of 37% (45% among films), against a bar of 15% and 90% for predicting no change", "least_change_taken_as_resolved": "57%"}, "Tauc gap": {"bar": "missed, with an error in a change of 23%, against a bar of 9% and 39% for predicting no change", "least_change_taken_as_resolved": "26%"}, "mean bond length": {"bar": "missed, with an error in a change of 2.7% among films, against a bar of 2% and 22% for predicting no change", "least_change_taken_as_resolved": "4%"}, "mean coordination number": {"bar": "missed, with an error in a change of 13% (15% among films), against a bar of 10% and 69% for predicting no change", "least_change_taken_as_resolved": "17%"}}}, "atoms_in_the_cell": {"Al": 3, "Mg": 12, "O": 64, "Ta": 19}, "density_g_per_cm3": 6.198, "youngs_modulus_gpa": 85.317, "mean_coordination": 5.324, "mean_bond_length_angstrom": 1.979, "formation_energy_ev_per_atom": -3.033, "static_dielectric_constant": 16.036, "refractive_index": 1.919, "tauc_gap_ev": 5.048, "bulk_modulus_gpa": 75.898, "shear_modulus_gpa": 32.498, "electronic_dielectric_constant": 3.561, "hse06_gap_between_levels_at_gamma_ev": 4.961, "failures": [], "structure_from_the_learned_potential": {"cubic_cell_side_angstrom": 10.928, "positions_angstrom": {"Al": [[3.181, 3.402, 6.878], [3.606, 8.852, 7.327], [5.356, 8.826, 5.02]], "Mg": [[9.503, 1.11, 0.166], [1.049, 1.623, 2.015], [8.074, 1.272, 3.442], [9.515, 3.95, 8.672], [6.559, 8.09, 7.826], [0.585, 10.17, 10.182], [9.551, 3.437, 2.751], [3.829, 3.725, 2.141], [8.922, 9.043, 9.36], [9.147, 6.502, 7.042], [2.519, 9.387, 2.099], [10.857, 2.88, 6.071]], "O": [[0.228, 6.654, 6.924], [3.892, 1.93, 6.086], [7.802, 7.123, 2.684], [2.007, 3.701, 10.496], [4.242, 4.699, 7.198], [2.466, 7.391, 6.31], [7.471, 4.991, 0.279], [5.847, 3.67, 9.529], [2.246, 9.791, 6.621], [9.021, 7.349, 5.091], [5.045, 8.244, 6.643], [8.667, 0.166, 6.586], [8.42, 4.917, 3.651], [6.648, 5.168, 5.36], [9.308, 2.628, 4.63], [4.041, 2.13, 3.314], [9.493, 4.618, 6.372], [3.836, 7.541, 1.167], [1.232, 1.394, 6.118], [8.642, 7.75, 10.767], [5.281, 5.185, 2.656], [9.874, 1.215, 2.227], [10.451, 8.31, 2.869], [1.293, 6.46, 10.742], [10.136, 5.835, 1.571], [1.67, 0.363, 8.872], [2.599, 5.24, 1.851], [6.623, 6.203, 8.12], [7.028, 9.166, 5.148], [1.166, 10.69, 2.713], [2.86, 2.423, 8.326], [8.442, 8.438, 7.448], [2.452, 7.921, 3.41], [7.747, 3.054, 7.308], [1.988, 9.152, 0.207], [2.875, 1.933, 1.215], [8.392, 2.468, 9.926], [1.637, 4.134, 6.311], [4.22, 10.495, 7.987], [3.104, 5.462, 4.425], [4.13, 10.337, 1.85], [6.371, 9.302, 9.367], [10.374, 4.348, 10.504], [9.155, 5.839, 8.921], [6.326, 0.9, 0.115], [4.148, 6.289, 9.758], [0.505, 3.502, 2.15], [0.65, 1.259, 0.015], [10.9, 8.834, 8.843], [5.265, 3.027, 1.062], [4.632, 10.423, 4.868], [2.644, 8.231, 8.672], [0.275, 5.868, 4.208], [7.942, 2.754, 1.789], [10.723, 9.218, 5.984], [10.025, 10.043, 0.668], [3.976, 0.773, 10.36], [10.181, 2.31, 7.85], [9.01, 10.378, 3.945], [6.591, 1.002, 8.222], [9.136, 0.067, 9.369], [5.237, 7.419, 3.913], [6.719, 2.215, 4.964], [6.144, 0.801, 2.903]], "Ta": [[10.312, 10.215, 2.485], [2.749, 7.542, 10.488], [5.569, 0.019, 9.341], [8.003, 3.748, 5.595], [2.308, 1.827, 10.192], [0.852, 8.401, 7.266], [8.578, 1.321, 8.082], [9.002, 5.996, 10.783], [4.766, 1.038, 1.453], [1.632, 5.88, 5.513], [6.64, 5.964, 3.626], [6.974, 3.099, 0.223], [8.771, 9.395, 5.701], [5.113, 1.288, 4.568], [3.579, 6.625, 2.863], [5.233, 5.194, 8.694], [0.898, 4.719, 0.746], [2.503, 0.697, 7.178], [9.629, 6.73, 3.384]]}}, "structure_relaxed_by_dft": {"cubic_cell_side_angstrom": 10.901, "positions_angstrom": {"Al": [[3.193, 3.395, 6.856], [3.581, 8.805, 7.29], [5.336, 8.802, 5.007]], "Mg": [[9.475, 1.11, 0.17], [1.051, 1.612, 1.999], [8.058, 1.274, 3.433], [9.503, 3.977, 8.616], [6.545, 8.066, 7.803], [0.57, 10.154, 10.155], [9.546, 3.401, 2.751], [3.801, 3.7, 2.15], [8.882, 9.029, 9.344], [9.118, 6.489, 7.016], [2.49, 9.35, 2.14], [10.833, 2.876, 6.058]], "O": [[0.228, 6.635, 6.891], [3.893, 1.93, 6.065], [7.804, 7.096, 2.645], [1.995, 3.693, 10.447], [4.236, 4.705, 7.171], [2.485, 7.372, 6.323], [7.444, 4.988, 0.285], [5.803, 3.662, 9.529], [2.225, 9.761, 6.592], [8.989, 7.338, 5.073], [5.031, 8.201, 6.624], [8.643, 0.187, 6.559], [8.425, 4.898, 3.651], [6.658, 5.183, 5.354], [9.297, 2.62, 4.623], [4.009, 2.096, 3.305], [9.485, 4.597, 6.389], [3.829, 7.519, 1.173], [1.23, 1.396, 6.073], [8.596, 7.747, 10.751], [5.267, 5.162, 2.648], [9.852, 1.226, 2.223], [10.463, 8.283, 2.867], [1.271, 6.452, 10.701], [10.133, 5.828, 1.565], [1.666, 0.366, 8.83], [2.591, 5.226, 1.834], [6.636, 6.181, 8.088], [6.997, 9.155, 5.141], [1.163, 10.67, 2.723], [2.87, 2.41, 8.296], [8.423, 8.427, 7.431], [2.443, 7.88, 3.443], [7.723, 3.068, 7.317], [1.967, 9.143, 0.235], [2.864, 1.929, 1.198], [8.362, 2.462, 9.91], [1.642, 4.12, 6.313], [4.208, 10.456, 7.949], [3.111, 5.417, 4.408], [4.102, 10.298, 1.885], [6.359, 9.26, 9.349], [10.337, 4.342, 10.468], [9.147, 5.859, 8.898], [6.311, 0.895, 0.107], [4.142, 6.303, 9.718], [0.518, 3.488, 2.144], [0.637, 1.255, 0.007], [10.857, 8.814, 8.83], [5.249, 2.996, 1.098], [4.583, 10.384, 4.869], [2.617, 8.241, 8.662], [0.28, 5.827, 4.206], [7.918, 2.756, 1.803], [10.696, 9.201, 5.951], [9.989, 10.017, 0.669], [3.961, 0.75, 10.334], [10.173, 2.311, 7.841], [8.97, 10.358, 3.929], [6.573, 0.988, 8.178], [9.124, 0.07, 9.346], [5.23, 7.405, 3.89], [6.707, 2.229, 4.956], [6.137, 0.78, 2.906]], "Ta": [[10.281, 10.188, 2.486], [2.73, 7.542, 10.469], [5.557, 0.008, 9.308], [7.985, 3.742, 5.579], [2.295, 1.814, 10.144], [0.843, 8.385, 7.255], [8.56, 1.341, 8.07], [8.982, 5.997, 10.764], [4.736, 1.018, 1.434], [1.645, 5.862, 5.512], [6.636, 5.957, 3.604], [6.946, 3.098, 0.229], [8.75, 9.383, 5.695], [5.114, 1.264, 4.539], [3.59, 6.602, 2.862], [5.228, 5.196, 8.669], [0.898, 4.712, 0.736], [2.513, 0.694, 7.124], [9.626, 6.704, 3.381]]}}, "run_times": ["melt and quench on the learned potential PET-MAD-S 1.6 (with VASP's single points, to correct its pressure), 6 runs (96 to 102 atoms): 2,913 to 7,277 s each on 4 vCPUs (AMD EPYC, Intel Xeon).", "r²SCAN+rVV10 relaxation in VASP, 6 runs (96 to 102 atoms): 261 to 2,104 s each on 16 vCPUs (AMD EPYC, Intel Xeon).", "r²SCAN response to a field in VASP, 4 runs (96 to 102 atoms): 760 to 1,563 s each on 16 vCPUs (AMD EPYC, Intel Xeon).", "r²SCAN+rVV10 force constants in VASP, 4 runs (96 to 102 atoms): 384 to 679 s each on 16 vCPUs (AMD EPYC).", "r²SCAN+rVV10 elastic constants in VASP, 6 runs (96 to 102 atoms): 610 to 1,033 s each on 16 vCPUs (AMD EPYC, Intel Xeon).", "HSE06 levels in VASP, 4 runs (96 to 102 atoms): 146 to 272 s each on 16 vCPUs (AMD EPYC, Intel Xeon).", "r²SCAN optical spectrum in VASP, 4 runs (96 to 102 atoms): 370 to 864 s each on 16 vCPUs (AMD EPYC, Intel Xeon).", "r²SCAN response to a field in VASP (again, by damped steps, as the Born charges had missed their sum rule) (102 atoms): 2,857 s on 16 vCPUs (AMD EPYC)."]}